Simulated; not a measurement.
{"formula": "Ba2Sr4Sb3F2", "space_group": "I4/mmm", "property": "optical response and colour of a metal", "method": {"name": "r²SCAN+rVV10", "program": "dft", "known_error": "In our tests on 21 metals, its reflectance near 633 nm missed the measured one by 4 percentage points in the median, but by 19 to 28 in copper, TiN and AuAl₂, and in an earlier test by 38 in VN."}, "notes": ["The spectrum is that of independent particles, without local fields or spin–orbit coupling. The free electrons' damping isn't calculated, but taken as 0.1 eV. The transitions between bands are smeared by 0.1 eV, and their lifetimes, which would smooth peaks and dips, are left out.", "A reflectance is a flat surface's at normal incidence, and the colour is that of its mirror reflection in daylight. They and ε are means over polarisations. The film is free-standing and has that mean ε, and the sunlight is AM1.5G. The sphere is far smaller than the wavelength, and a value for a range is a mean over photon energy. The dip is the lowest clear local minimum from 390 to 750 nm, and its place is only rough.", "The lowest plasmon is taken as the first energy at which ε₁ rises through zero with an ε₂ under 2, or under 5 if that zero is sharp. The strongest peak of energy loss can lie far higher. Over 8 eV ε₁ often grazes zero, so the plasmon can be many eV wide, and another zero could have counted. Its energy hasn't been tested against measurement."], "values": {"unscreened_plasma_energy_of_free_electrons_eV": 1.65, "least_unscreened_plasma_energy_over_polarisations_eV": 0.58, "polarisation_of_plasmon_and_onset": "across c", "lowest_plasmon_eV": 8.84, "interband_onset_eV": null, "reflectance_percent": {"450 nm": 32, "550 nm": 28, "633 nm": 24, "650 nm": 23}, "permittivity_at_633_nm": {"ε1": 8.1, "ε2": 1.9}, "dip_in_reflectance": {"wavelength_nm": 420, "reflectance_percent": 29}, "interband_ε2": {"0.5 eV": 2.3, "0.75 eV": 2.9, "1 eV": 6.4, "1.25 eV": 2.0, "1.5 eV": 1.7, "2 eV": 2.0, "3 eV": 6.8, "5 eV": 6.1}, "colour_CIELAB": {"L*": 60, "a*": -4, "b*": -5, "C*": 7}, "sunlight_absorbed_by_an_opaque_piece_percent": 74, "daylight_through_a_10_nm_film_percent": 61, "width_of_hyperbolic_range_eV": 0.19, "absorption_of_a_small_sphere_in_water_um2_per_um3": {"400 to 700 nm": 8.1, "700 to 1350 nm": 5.4}, "mean_interband_ε2_from_800_to_2500_nm": 3.3}, "structure": {"cell": {"a": 5.094, "c": 26.897}, "sites": [["Ba", "4e", 0, 0, 0.2994], ["Sr", "8g", 0, 0.5, 0.0799], ["Sb", "2a", 0, 0, 0], ["Sb", "4e", 0, 0, 0.1674], ["F", "4e", 0, 0, 0.4067]], "relaxed_in": "r²SCAN+rVV10", "starting_structure": "a calculated one from the Alexandria database"}, "ground_state": {"method": "r²SCAN+rVV10", "program": "dft", "energy_above_hull_meV_per_atom": 47, "magnetic_order": "none"}, "notes_on_the_results": {"notes": ["The free electrons' plasma energy is 1.65 eV (2.0 across c and 0.6 along c). The plasmon is given for light polarised across c, where the crystal conducts best. That polarisation's ε₁ first rises through zero at 0.68 eV, but with an ε₂ of 4.1 that is too damped to count as a plasmon. With such a loss a zero counts only if its width is under a fifth of its energy, and this one's width is 0.28 eV, which depends on the assumed damping. The lowest zero that is sharp, or has little loss, is the plasmon at 8.84 eV. By axis, the lowest plasmons are: none under 8 eV (a zero at 0.68 eV is too damped) across c and 0.28 eV along c.", "Up to 8 eV, the mean ε₂ of the transitions between bands has local peaks of 7.3 at 0.9 eV and 9.3 at 3.6 eV. For light polarised across c, the ε₂ of the transitions between bands is already over 1 at 0.3 eV, the lowest energy that is looked at, so no onset is given. But it falls under 1 higher up. Counting only energies below 5 eV, it stays there longest from 1.66 eV, and that stretch ends at 2.00 eV. A clear window, in which it stays under 1 just above the plasmon, is looked for only where the plasmon lies under 5 eV.", "At 633 nm, depending on the polarisation, it reflects 22% across c and 28% along c, a contrast of 6 points.", "Between 0.5 and 5 eV, a small sphere of it in water absorbs with its most prominent peak at 1.07 eV, where its cross-section for each volume is 9.5 μm² per μm³ and ε is 1.5 + 5.2i for the polarisation that absorbs most. By 5 eV that cross-section has risen further, to 62. The sphere's plasmon needs ε₁ near −3.5 and a small ε₂.", "From 0.31 eV to 0.50 eV the crystal is hyperbolic: ε₁ is negative for one polarisation and positive for another, and in both larger in size than ε₂. The loss matters least at 0.32 eV, where ε is −30 + 12i across c and 3.0 + 1.2i along c. Its lower end is set by the positive ε₁, and just beyond it ε is 1.6 + 1.7i along c. Its upper end is set by the negative ε₁, and just beyond it ε is −6.1 + 6.1i across c."]}, "run_times": {"this_property": ["r²SCAN+rVV10 single point with independent-particle optics (11 atoms, 243 k-points, 185 bands, k·p interpolation between the k-points): 1.7 min on 4 vCPUs (AMD EPYC)."]}}